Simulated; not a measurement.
{"fragment": "PH3", "formula": "PH3", "face": "Mo(110)", "about": "Part of a network of reactions for the thermal atomic layer deposition of Mo on itself. The slab was cut from the crystal at rev-vdW-DF2's lattice (a = 3.149 Å), and is 6.7 Å thick, with its lowest 50% of atoms held. In rev-vdW-DF2's tests of this slab with Cl, CO and an adatom, a finer k-mesh than the energies' moved an energy of adsorption by up to 0.03 eV (1.5%), a wider cell (where the site was the same) by 0.02 eV (0.8%), and more held layers by 0.02 eV (0.9%), where the percentages are of those energies' mean size. ", "method": "Plane-wave PAW DFT. rev-vdW-DF2 made the structures and vibrations, from starts that learned potentials proposed, and r²SCAN+rVV10, optB88-vdW and RPBE are single points on those structures. optB88-vdW is close kin to rev-vdW-DF2, so their agreement shows little, and RPBE has no dispersion, so it binds large fragments too weakly. A star marks what is adsorbed. Each fragment is alone in its cell on a clean face, where a film that grows is crowded and rough. Energies are electronic, with no zero-point energy unless they say so. The slab is Mo64, with its lowest 32 atoms held, in a cell of 1.12 nm² by 22.5 Å, with a dipole correction. Its k-mesh is 2×2 shifted for structures and 3×3 for energies, which are extrapolated from a Gaussian smearing of 0.2 eV. Each energy had a search for lower electronic states. rev-vdW-DF2's also tested for a magnet, and the other methods have spin only where it found one. Free molecules and solids were relaxed in rev-vdW-DF2 too, in cells and meshes of their own, and each method has one cutoff for them and the slab. Atoms count as bonded within 1.22 times the sum of their covalent radii plus 0.1 Å, and hollows of different stacking aren't told apart. Wavenumbers are with the slab held still, so by the reduced mass the stretch of a bond to one of its atoms is too low, by up to about half where that atom is much the lighter.", "search": "The learned potential PET-MAD relaxed 32 starts, which were made by docking it at random sites. It then tried 16 changes to the lowest. Another learned potential relaxed 96 more starts. DFT relaxed 2 of the proposed structures.", "known_errors": ["Against 9 binding energies of H, O and small molecules on Ru, Rh and Ir, derived from measurements, the mean absolute error was 0.33 eV (29% of the mean size) in rev-vdW-DF2, 0.49 (43%) in r²SCAN+rVV10, 0.33 (29%) in optB88-vdW and 0.29 (25%) in RPBE. In rev-vdW-DF2, all of them were too strong. RPBE's error is mostly that of NH₃ and two alkanes, which it binds too weakly or not at all. In rev-vdW-DF2, 7 differences between them of over 0.2 eV (0.61 on average) were 25% off, and 100% had the right sign. So rev-vdW-DF2 missed our pass mark (0.2 eV and 25%, with differences under 50% off and 85% right in sign). Trends between faces are barely tested. No measured case had a halogen, a precursor or a large ligand, or was on Mo or a compound.", "A random 75 early fragments were searched again, about three times as hard and from another seed. In rev-vdW-DF2 that found a state over 0.1 eV lower (3% of a mean formation energy) in 6 of them, by at most 0.8 eV. The larger ones among them had had about 50 to 65 starts on PET-MAD, where later ones have 112."], "first_starts_that_became_something_else_on_PET-MAD": {"PH* + 2 H*": 18, "3 H* + P*": 8, "PH2* + H*": 3}, "outcome": "No minimum was found in which it stays whole. In rev-vdW-DF2 the lowest of its starts relaxed to PH* + 2 H*.", "run_times": ["a search for a fragment's poses with the learned potential PET-MAD (68 atoms): 167 s on 16 vCPUs (AMD EPYC).", "relaxations with a learned potential, and not DFT (68 atoms): 12 s on one shared H100.", "rev-vdW-DF2 relaxation of a slab, 3 runs (64 to 68 atoms): 29 to 351 s each on 16 vCPUs (AMD EPYC).", "rev-vdW-DF2 single point on a slab, with a search for lower electronic states, 2 runs (64 atoms): 19 to 242 s each on 16 vCPUs (AMD EPYC).", "r²SCAN+rVV10 single point on a slab, with a search for lower electronic states (64 atoms): 123 s on 16 vCPUs (AMD EPYC).", "optB88-vdW single point on a slab, with a search for lower electronic states (64 atoms): 37 s on 16 vCPUs (AMD EPYC).", "RPBE single point on a slab, with a search for lower electronic states (64 atoms): 32 s on 16 vCPUs (AMD EPYC)."]}